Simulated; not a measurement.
{"formula": "BaPd3Cu2", "space_group": "P6/mmm", "property": "surface energy and work function", "of": {"face": "(0 0 0 1)", "termination": "half a plane of BaCu2, with 3 Pd at 2.02 Å beneath it as cut"}, "method": {"name": "r²SCAN on a slab", "program": "dft", "known_error": "In our r²SCAN tests, work functions were 0.2 eV too low on average and up to 0.7 (37 faces of 16 crystals), and five elements' mean surface energies within 21% of measurement; compounds' are untested."}, "notes": ["The surface stress is rough: in our test on one face of a metal, it went from 0.8 to 1.9 N/m with the mesh and the thickness.", "The cut leaves half of one plane on each side, and a face that ends in a whole plane can have very different values.", "The slab is bare and stoichiometric. A learned potential (PET-OMat) chose its cut and starting positions, from which r²SCAN relaxed it. A reconstruction may have been missed, and no other thickness was tried."], "values": {"surface_energy_J_per_m2": 1.48, "work_function_eV": 3.05, "tensile_surface_stress_averaged_over_directions_N_per_m": 1.2, "outer_atoms_move_out_from_slab_middle_A": {"Ba": -0.3, "Cu": -0.15}}, "structure": {"cell": {"a": 5.571, "c": 4.048}, "sites": [["Ba", "1a", 0, 0, 0], ["Pd", "3g", 0.5, 0, 0.5], ["Cu", "2c", "1/3", "2/3", 0]], "relaxed_in": "r²SCAN", "starting_structure": "a calculated one from the Alexandria database", "slab": {"atoms": 48, "thickness_A": 16.2, "surface_cell": {"a": 5.57, "b": 9.65, "gamma": 90.0}}}, "ground_state": {"method": "r²SCAN", "program": "dft", "energy_above_hull_meV_per_atom": 0, "magnetic_order": "none"}, "notes_on_the_results": {"notes": ["The cut breaks 22.3 Ba–Pd (3.44 Å), 22.3 Pd–Cu (2.59 Å), 11.2 Ba–Cu (3.22 Å), 3.7 Ba–Ba (4.05 Å) and 3.7 Cu–Cu (3.22 Å) bonds per nm², for the two new faces together.", "Another cut of this face gives 1.52 J/m², as the mean of its two sides."]}, "run_times": {"this_property": ["The learned potential PET-OMat, first guess at the structure, which DFT may not use (6 atoms): 8 s on 4 vCPUs (AMD EPYC).", "The learned potential PET-OMat, screening and relaxations of candidate slabs, 3 runs (at most 112 atoms): from 35 s (1 face) to 2.8 min (12 faces) on 16 vCPUs (Intel Xeon), summing to 4.4 min.", "r²SCAN relaxation in a fixed cell, 7 runs (cell with vacuum): from 32 s (24 atoms, 49 k-points, 4 steps) to 10 min (60 atoms, 24 k-points, 5 steps) on 16 vCPUs (Intel Xeon), summing to 22 min.", "r²SCAN single point, 10 runs: from 38 s (12 atoms, 896 k-points) to 4.7 min (60 atoms, 48 k-points, cell with vacuum) on 16 vCPUs, summing to 18 min.", "r²SCAN single point, 3 runs (6 atoms): from 20 s (1,700 k-points) to 1.8 min (2,100 k-points) on 4 vCPUs (Intel Xeon), summing to 3.9 min.", "Together these used 12 vCPU-hours.", "These runs were for 7 cuts of its faces together."]}}